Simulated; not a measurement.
{"formula": "BaP2O6", "space_group": "P2_1/c", "property": "effective masses", "method": {"name": "r²SCAN without spin–orbit coupling or phonons, as the bare bands' conductivity masses, averaged over each edge's carriers at 300 K", "program": "The DFT code and BoltzTraP2 26.3.1", "known_error": "We have no test on bands as narrow as its holes', whose masses depend strongly on the functional, and whose real carriers often hop as small polarons, while in our tests the electrons' masses of 12 semiconductors were 8% off HSE06's."}, "notes": ["A carrier's mass is the harmonic mean over directions.", "The distance to the next band is the least at one k-point, among the states within 0.1 eV of the edge.", "A density-of-states mass gives the effective density of states at 300 K, and can lie under the conductivity mass where a band isn't parabolic.", "The remaining notes are on the crystal's structure and ground state.", "The gap in r²SCAN is typically 20 to 30% too narrow, by our tests."], "values": {"electron_mass_mₑ": 0.51, "electron_masses_by_direction_mₑ": {"at 11° from the normal to the ab plane": 0.49, "across that direction": 0.52}, "electron_density_of_states_mass_mₑ": 0.5, "effective_density_of_conduction_states_at_300_K_per_cm3": 9e+18, "conduction_bottom_at": "Γ", "distance_to_the_next_conduction_band_eV": 1.13, "hole_mass_mₑ": 12, "hole_masses_by_direction_mₑ": {"at 2° from c": 7.0, "along b": 14, "at 2° from the normal to the bc plane": 38}, "hole_density_of_states_mass_mₑ": 11, "effective_density_of_valence_states_at_300_K_per_cm3": 8.7e+20, "valence_top_at": "Γ", "distance_to_the_next_valence_band_eV": 0.0}, "structure": {"cell": {"a": 7.539, "b": 6.932, "c": 11.783, "beta": 124.72}, "sites": [["Ba", "4e", 0.1805, 0.0967, 0.3236], ["P", "4e", 0.2069, 0.7045, 0.5781], ["P", "4e", 0.4565, 0.6068, 0.3363], ["O", "4e", 0.0648, 0.6836, 0.6281], ["O", "4e", 0.1134, 0.7255, 0.9357], ["O", "4e", 0.2901, 0.0302, 0.8174], ["O", "4e", 0.3171, 0.0029, 0.1021], ["O", "4e", 0.4069, 0.6591, 0.1849], ["O", "4e", 0.4985, 0.7087, 0.9128]], "relaxed_in": "r²SCAN", "starting_structure": "a measured one from the Crystallography Open Database"}, "ground_state": {"method": "r²SCAN", "program": "dft", "energy_above_hull_meV_per_atom": 0, "magnetic_order": "none"}, "run_times": {"this_property": ["r²SCAN single point with band energies, 5 runs (36 atoms, 24 k-points): from 16 s (bands at 33 k-points) to 47 s (bands at 320 k-points) on 16 vCPUs (AMD EPYC), summing to 2.6 min.", "BoltzTraP2, band interpolation and Boltzmann transport (36 atoms, 10 bands, 395 irreducible k-points): 10 s on 4 vCPUs (AMD EPYC).", "Together these used 43 vCPU-minutes."]}}